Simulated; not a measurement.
{"formula": "HfMnRuRh", "space_group": "F-43m", "property": "magnetic moments under pressure", "method": {"name": "r²SCAN, from cells of slightly less and more volume with the shape and atoms relaxed, at 0 K", "program": "dft", "known_error": "In our tests of r²SCAN on three strongly magnetic metals, the net moment's fall with pressure was within 12% of the measured one in two of them, but three times too small in YFe₂, and in 29 crystals whose d ln m/d ln V was 1 or more, another meta-GGA found no magnetic order in half, and typically differed by a factor of two in the rest."}, "notes": ["The values leave out spin–orbit coupling.", "The remaining notes are on the crystal's structure and ground state.", "r²SCAN can give a metal moments that are too large, or that the real one lacks, and can choose the wrong order."], "caution": "The crystal's structure or ground state is in some doubt; see the notes after the results.", "structure": {"cell": {"a": 6.284}, "sites": [["Hf", "4a", 0, 0, 0], ["Mn", "4b", 0.5, 0.5, 0.5], ["Ru", "4c", 0.25, 0.25, 0.25], ["Rh", "4d", 0.75, 0.75, 0.75]], "relaxed_in": "r²SCAN", "starting_structure": "a calculated one from the Alexandria database"}, "values": {"log_moment_slope_with_log_volume": 0.52, "hydrostatic_bulk_modulus_GPa": 190}, "ground_state": {"method": "r²SCAN", "program": "dft", "energy_above_hull_meV_per_atom": 49, "magnetic_order": "antiferromagnetic"}, "notes_on_the_results": {"notes": ["With 2% less and more volume (steps of 0.02 in ln V), and the shape and atoms relaxed, in the same magnetic order, the pressure changes by +3.98 and −3.64 GPa, which is a bulk modulus of 190 GPa.", "The integral of the spin density's size, which is 1.28 μB per atom, changes by −1.02% when squeezed and by +1.04% when stretched, so d ln m/d ln V is 0.52.", "The remaining notes are on the crystal's structure and ground state.", "In its magnetic order, a distortion shifts atoms by up to 0.02 Å, which is averaged out in the structure that is given."]}, "run_times": {"this_property": ["r²SCAN relaxation in a fixed cell, 5 runs (16 atoms, 432 k-points, spin-polarised): from 25 s (1 step) to 1.8 min (4 steps) on 16 vCPUs, summing to 5.7 min."]}}